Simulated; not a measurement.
{"formula": "Li4Y3PuSe8", "space_group": "R-3m", "property": "electric field gradients and quadrupole couplings", "method": {"name": "r²SCAN", "program": "dft", "known_error": "In our tests on 74 crystals, none a known magnet or with a U, 83 quadrupole couplings lay typically 10% from the measured ones, but small ones can be far off, and in four salts with nearly degenerate d orbitals Fe's Mössbauer splittings were mostly 1.6 to 3 times too large."}, "notes": ["The gradients are for atoms at rest. Vzz is the tensor's principal value of largest size. A coupling is the size of eQVzz/h, for the isotope's tabulated quadrupole moment Q (Stone, IAEA, INDC(NDS)-0833, 2021). A site's number counts its element's sites in the structure's order.", "Spin–orbit coupling is left out, which can move the gradients at and beside Pu. In our tests it moved some heavy elements' by next to nothing, and Bi's in Bi₂Se₃ by over half.", "The remaining notes are on the crystal's structure and ground state.", "A partly filled 5f shell has several states in r²SCAN, and a calculation can end in one that is up to 0.1 eV per atom above the lowest, with another gap and another ranking of the magnetic orders.", "r²SCAN puts the filled 5f levels of plutonium too high and the empty ones too low, so the real gap may be much wider than r²SCAN's.", "With spin–orbit coupling a gap in r²SCAN is usually too narrow, so it needn't be nearer the real one than the gap without.", "r²SCAN can choose the wrong magnetic order, or give one to a crystal that really has none."], "caution": "The crystal's structure or ground state is in some doubt; see the notes after the results.", "values": {"sites": {"Li1": {"Vzz_1e21_V_per_m2": 0.009, "asymmetry": 0.16, "Vzz_axis": "at 39° to its shortest bond (to Se)", "isotope": "7Li", "quadrupole_coupling_size_MHz": 0.0091, "highest_NQR_line_MHz": 0.0046}, "Li2": {"Vzz_1e21_V_per_m2": 0.016, "asymmetry": 0.24, "isotope": "7Li", "quadrupole_coupling_size_MHz": 0.016, "highest_NQR_line_MHz": 0.008}, "Y": {"Vzz_1e21_V_per_m2": 0.73, "asymmetry": 0.19}, "Pu": {"Vzz_1e21_V_per_m2": null}, "Se1": {"Vzz_1e21_V_per_m2": -0.86, "asymmetry": 0.13}, "Se2": {"Vzz_1e21_V_per_m2": -2.01, "asymmetry": 0.45}}}, "structure": {"cell": {"a": 8.185, "c": 19.455}, "sites": [["Li", "3a", 0, 0, 0], ["Li", "9e", 0.5, 0, 0], ["Y", "9d", 0.5, 0, 0.5], ["Pu", "3b", 0, 0, 0.5], ["Se", "6c", 0, 0, 0.2505], ["Se", "18h", 0.1641, 0.8359, 0.0824]], "relaxed_in": "r²SCAN", "starting_structure": "a calculated one from the Alexandria database"}, "ground_state": {"method": "r²SCAN", "program": "dft", "energy_above_hull_meV_per_atom": 1, "magnetic_order": "antiferromagnetic", "kind_of_order_is_decided_in_this_method": false}, "notes_on_the_results": {"notes": ["In 10²¹ V/m², Vzz comes out as +10.1 (asymmetry 0.08) at Pu. That isn't given as a value, since the f shell may be partly filled, and this calculation can't be relied on for which of its orbitals are filled.", "The gradients are those of the magnetic state, whose order, uneven filling of the orbitals or slight distortion can give a site a gradient or an asymmetry that the structure's symmetry forbids. Where it makes a site's atoms differ, the largest is given. Vzz runs from −2.01 to −0.96 at Se2. An NQR line leaves out the hyperfine field of that order, which would split it.", "The remaining notes are on the crystal's structure and ground state.", "The ground state's moments on plutonium are the spins alone, without the orbital moments that spin–orbit coupling brings. The real moments on plutonium, and their order, may be quite different, or they may vanish.", "The magnetic order is undecided, since the lowest states are too close to rank with confidence. The spins lie 8.0 Å or more apart and hardly couple, so they would be paramagnetic at all but the lowest temperatures.", "A distortion to a lower symmetry strains the crystal by up to 0.2%, which is averaged out in the structure that is given.", "The ground state's band edges weren't searched for again with spin–orbit coupling, so its gap with that may be too wide."]}, "run_times": {"this_property": ["r²SCAN single point with electric field gradients (32 atoms, 64 k-points, spin-polarised): 2.7 min on 16 vCPUs (Intel Xeon)."]}}